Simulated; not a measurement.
{"formula": "BaRhSi", "space_group": "P4/nmm", "property": "one free layer's structure and bands, and the energy to peel it off the crystal", "method": {"name": "r²SCAN+rVV10", "program": "dft", "known_error": "Layers with moments or a Hubbard U are all but untested against measurement, and in our tests of r²SCAN+rVV10 on others its exfoliation energies lay within the wide scatter of measurements for three crystals and 35% under the one measurement for a fourth, and of gapless layers only graphene has been compared, whose work function it put 0.3 eV too low."}, "notes": ["Those differ slightly, which adds to the error of any difference between the runs, and can by itself fail a check.", "The layer's values leave out spin–orbit coupling.", "The free layer keeps the order of spins that it has within the crystal, and no other was tried.", "r²SCAN can give a metal moments that the real one lacks, so the layer's may be false, and so may the bands that it has with them.", "The layer was relaxed with about 14 Å of vacuum between its images, keeping its symmetry, and wasn't tested for distortions or unstable vibrations. Its cell is converged to about 0.3% by its stress, with any steps made between relaxations in fixed cells.", "The space group and the ground state are the bulk crystal's, as are the sizes of the errors in the later notes, though their warnings about the method hold for the layer too."], "caution": "Some of these results are doubtful; see the notes after them.", "structure": {"free_layer": {"layer_group_in_its_standard_setting": "p4/nmm", "cell": {"a": 4.098, "b": 4.098, "gamma": 90.0}, "columns": ["element", "x", "y", "height_Å"], "atoms": [["Ba", 0.5, 0.5, -2.85], ["Ba", 0.0, 0.0, 2.85], ["Rh", 0.0, 0.5, 0.0], ["Rh", 0.5, 0.0, 0.0], ["Si", 0.0, 0.0, -1.199], ["Si", 0.5, 0.5, 1.199]], "relaxed_in": "r²SCAN+rVV10"}, "bulk_crystal": {"origin_choice": 2, "cell": {"a": 4.098, "c": 9.834}, "sites": [["Ba", "2c", 0.25, 0.25, 0.2947], ["Rh", "2a", 0.75, 0.25, 0], ["Si", "2c", 0.25, 0.25, 0.879]], "relaxed_in": "r²SCAN+rVV10", "starting_structure": "a calculated one from the Open Quantum Materials Database"}}, "values": {"exfoliation_energy_meV_per_Å2": 40.5, "exfoliation_energy_meV_per_atom": 113, "layer_band_gap_eV": 0.0, "layer_states_at_fermi_level_per_eV_per_atom": 0.66, "layer_work_function_eV": 2.7, "layer_magnetic_order": "ferromagnetic", "layer_net_moment_μB_per_formula_unit": 0.49, "layer_thickness_between_outermost_nuclei_Å": 5.7, "layer_strain_when_freed_percent": 0.0, "layer_spacing_in_the_crystal_Å": 9.83, "shortest_contact_between_layers_Å": 4.97}, "ground_state": {"method": "r²SCAN+rVV10", "program": "dft", "energy_above_hull_meV_per_atom": 0, "magnetic_order": "ferromagnetic", "kind_of_order_is_decided_in_this_method": false}, "notes_on_the_results": {"notes": ["The shortest contact between the crystal's layers is Ba–Ba, which may be partly a chemical bond, unlike those in the van der Waals crystals of our tests.", "The remaining notes are on the crystal's structure and ground state.", "The magnetic order is undecided, since a rougher run with opposed spins, which are slight within the atomic spheres, ended near or below parallel spins and wasn't followed up. DFT often gives a metal weak moments that the real one lacks, so this one's may not be real."]}, "run_times": {"this_property": ["r²SCAN+rVV10 single point, 2 runs (6 atoms, 1,372 k-points, spin-polarised): 16 to 41 s each on 16 vCPUs (AMD EPYC).", "r²SCAN+rVV10 single point, 3 runs (6 atoms, 196 k-points, spin-polarised, cell with vacuum): 92 s to 4.9 min each on 4 vCPUs (AMD EPYC), summing to 9.3 min.", "r²SCAN+rVV10 relaxation in a fixed cell, 3 runs (6 atoms, 196 k-points, spin-polarised, cell with vacuum, 3 steps): 45 s to 2.0 min each on 16 vCPUs (AMD EPYC), summing to 3.9 min.", "r²SCAN+rVV10 single point with band energies, 4 runs (6 atoms, 196 k-points, bands at 96 k-points, spin-polarised, cell with vacuum): 58 to 75 s each on 16 vCPUs (AMD EPYC), summing to 4.4 min.", "Together these used 3.1 vCPU-hours."]}}